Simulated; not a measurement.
{"formula": "Rb2(OH)Br", "space_group": "P2_1/m", "property": "phonon spectrum", "method": {"name": "harmonic phonons by finite displacements in r²SCAN+rVV10", "program": "The DFT code for the forces and phonopy 4.13 for the interpolation, with our own scripts for the force constants and sums", "known_error": "In our tests of r²SCAN on insulators without moments, the highest optical frequency at Γ, without any longitudinal shift, was typically 1.3% from the measured one (91 crystals) and the entropy at 298 K 1.2% (62), with nine in ten within about 6 and 4%, but one soft polar mode was 30% too low."}, "notes": ["The force constants are from frozen waves at 10 distinct wavevectors, on a superlattice that is at least 16 Å across.", "The LO–TO splitting is from Born charges and ε∞ found by perturbation theory with r²SCAN.", "The sums over the modes are given whether or not the crystal survives to each temperature, and leave out anharmonicity and thermal expansion.", "An instability between the calculated wavevectors could be missed, as could a weak one to a uniform strain.", "The Debye temperature is that of a Debye spectrum with the same mean frequency, and can lie far from the usual one, which rests on the sound waves.", "The dispersion's lines are in the reciprocal axes of the conventional cell, and run from Γ up to the wave that doubles the primitive cell. A point with * is interpolated, which is least sure for the lowest branches, and can make a real mode imaginary. At ζ = 0 the longitudinal modes have their shift for that direction.", "Wavevectors q are in the reciprocal axes of the conventional cell.", "The remaining notes are on the crystal's structure and ground state.", "The gap in r²SCAN+rVV10 is typically 20 to 30% too narrow, by our tests."], "values": {"has_imaginary_modes": false, "highest_frequency_cm-1": 3751, "optical_frequencies_at_gamma_cm-1": [36, 41, 48, 58, 72, 73, 74, 79, 80, 89, 94, 95, 96, 106, 107, 187, 195, 196, 196, 227, 228, 519, 522, 570, 579, 3750, 3751], "frequencies_at_zone_boundary_cm-1": {"q = (1/2, 0, 0)": [17, 25, 31, 33, 49, 58, 68, 72, 73, 74, 78, 80, 81, 94, 96, 102, 105, 108, 189, 195, 196, 197, 227, 256, 519, 522, 572, 580, 3750, 3751], "q = (0, 0, 1/2)": [21, 33, 42, 44, 48, 55, 58, 59, 67, 69, 71, 84, 84, 89, 94, 95, 109, 120, 192, 195, 196, 221, 233, 239, 519, 523, 581, 582, 3750, 3750], "q = (0, 1/2, 1/2)": [34, 34, 55, 55, 64, 64, 69, 69, 81, 81, 89, 89, 91, 91, 92, 92, 104, 104, 164, 164, 210, 210, 233, 233, 550, 550, 574, 574, 3750, 3750], "q = (0, 1/2, 0)": [37, 37, 50, 50, 63, 63, 71, 71, 74, 74, 86, 86, 94, 94, 96, 96, 106, 106, 165, 165, 211, 211, 233, 233, 553, 553, 571, 571, 3750, 3750], "q = (1/2, 0, 1/2)": [41, 43, 45, 48, 52, 55, 58, 61, 69, 73, 74, 84, 84, 86, 87, 92, 108, 118, 185, 195, 196, 206, 234, 251, 520, 522, 580, 581, 3750, 3751], "q = (1/2, 1/2, 1/2)": [48, 48, 59, 59, 66, 66, 71, 71, 74, 74, 79, 79, 91, 91, 93, 93, 105, 105, 165, 165, 211, 211, 233, 233, 549, 549, 574, 574, 3750, 3750], "q = (1/2, 1/2, 0)": [48, 48, 55, 55, 63, 63, 67, 67, 76, 76, 80, 80, 90, 90, 96, 96, 106, 106, 165, 165, 211, 211, 233, 233, 550, 550, 572, 572, 3750, 3750]}, "dispersion_cm-1": {"(ζ, 0, 0)": {"ζ = 0": [0, 0, 0, 36, 41, 48, 58, 72, 73, 74, 79, 79, 94, 94, 96, 105, 106, 114, 187, 195, 195, 197, 228, 260, 519, 522, 570, 579, 3749, 3751], "ζ = 1/4*": [8, 16, 34, 36, 39, 50, 62, 72, 73, 74, 78, 79, 91, 94, 96, 104, 105, 112, 188, 195, 196, 196, 227, 258, 517, 525, 571, 580, 3750, 3751], "ζ = 1/2": [17, 25, 31, 33, 49, 58, 68, 72, 73, 74, 78, 80, 81, 94, 96, 102, 105, 108, 189, 195, 196, 197, 227, 256, 519, 522, 572, 580, 3750, 3751]}, "(0, ζ, 0)": {"ζ = 0": [0, 0, 0, 36, 41, 48, 58, 72, 73, 79, 79, 89, 89, 94, 95, 96, 106, 107, 187, 195, 197, 227, 228, 240, 522, 556, 570, 579, 3749, 3751], "ζ = 1/4*": [20, 42, 42, 55, 57, 57, 64, 67, 68, 73, 82, 87, 90, 91, 96, 97, 103, 109, 177, 180, 202, 220, 229, 238, 538, 557, 569, 575, 3750, 3750], "ζ = 1/2": [37, 37, 50, 50, 63, 63, 71, 71, 74, 74, 86, 86, 94, 94, 96, 96, 106, 106, 165, 165, 211, 211, 233, 233, 553, 553, 571, 571, 3750, 3750]}, "(0, 0, ζ)": {"ζ = 0": [0, 0, 0, 36, 41, 48, 58, 72, 73, 74, 79, 79, 91, 94, 96, 102, 106, 115, 187, 195, 197, 222, 228, 244, 519, 522, 579, 583, 3749, 3751], "ζ = 1/4*": [13, 22, 30, 40, 41, 51, 60, 63, 66, 78, 81, 82, 82, 92, 94, 99, 107, 118, 189, 195, 196, 221, 230, 242, 519, 523, 580, 583, 3750, 3751], "ζ = 1/2": [21, 33, 42, 44, 48, 55, 58, 59, 67, 69, 71, 84, 84, 89, 94, 95, 109, 120, 192, 195, 196, 221, 233, 239, 519, 523, 581, 582, 3750, 3750]}}, "density_of_states": {"bin_width_cm-1": 200, "percent_of_modes": [67, 13, 13, 0, 0, 0, 0, 0, 0, 0, 0, 0, 0, 0, 0, 0, 0, 0, 7]}, "mean_frequency_cm-1": 409, "mean_frequency_by_element_cm-1": {"Rb": 78, "O": 273, "H": 1542, "Br": 75}, "debye_temperature_of_the_mean_frequency_K": 785, "widest_gap_cm-1": 3165, "branch_groups": [{"branches": 18, "range_cm-1": [0, 120], "kinetic_energy_percent": {"Rb": 64, "Br": 33}}, {"branches": 6, "range_cm-1": [164, 260], "kinetic_energy_percent": {"O": 88}}, {"branches": 2, "range_cm-1": [517, 557], "kinetic_energy_percent": {"H": 96}}, {"branches": 2, "range_cm-1": [569, 584], "kinetic_energy_percent": {"H": 97}}, {"branches": 2, "range_cm-1": [3749, 3751], "kinetic_energy_percent": {"H": 94}}], "zero_point_energy_meV_per_atom": 76.1, "vibrational_free_energy_meV_per_atom": {"50 K": 75, "100 K": 68, "200 K": 44, "298 K": 9, "600 K": -136, "1000 K": -383}, "vibrational_entropy_J_per_K_mol_atoms": {"50 K": 7.6, "100 K": 17.1, "200 K": 29.6, "298 K": 37.8, "600 K": 53.2, "1000 K": 65.0}, "isochoric_heat_capacity_J_per_K_mol_atoms": {"50 K": 10.9, "100 K": 16.2, "200 K": 19.8, "298 K": 21.3, "600 K": 22.7, "1000 K": 23.3}, "isochoric_specific_heat_at_298_K_J_per_g_K": 0.397, "mean_on_site_force_constant_N_per_m": {"Rb": 38, "O": 303, "H": 274, "Br": 29}, "rms_displacement_along_one_axis_at_298_K_Å": {"Rb": 0.163, "O": 0.166, "H": 0.229, "Br": 0.167}, "rms_displacement_along_one_axis_at_0_K_Å": {"Rb": 0.055, "O": 0.079, "H": 0.161, "Br": 0.057}, "rms_displacement_by_axis_at_298_K_Å": {"Rb": {"a": 0.175, "b": 0.16, "c": 0.153}, "O": {"a": 0.175, "b": 0.154, "c": 0.172}, "H": {"a": 0.192, "b": 0.262, "c": 0.236}, "Br": {"a": 0.169, "b": 0.175, "c": 0.154}}}, "structure": {"cell": {"a": 6.848, "b": 4.43, "c": 8.845, "beta": 108.38}, "sites": [["Rb", "2e", 0.207, 0.25, 0.3831], ["Rb", "2e", 0.2175, 0.25, 0.9643], ["O", "2e", 0.808, 0.25, 0.8291], ["H", "2e", 0.6595, 0.25, 0.7886], ["Br", "2e", 0.6764, 0.25, 0.3016]], "relaxed_in": "r²SCAN+rVV10", "starting_structure": "a calculated one from the Materials Project"}, "ground_state": {"method": "r²SCAN+rVV10", "program": "dft", "energy_above_hull_meV_per_atom": 9, "magnetic_order": "none"}, "notes_on_the_results": {"notes": ["The optical frequencies at Γ are without the shift of the longitudinal modes, which takes none above the highest.", "The zone's boundary is listed only where a wave doubles the cell. The softest mode there has 64% of its kinetic energy on Rb and 30% on Br, and moves the atoms mostly along b. H moves furthest."]}, "run_times": {"this_property": ["r²SCAN+rVV10 single point, 21 runs (10 atoms, 64 k-points): 13 to 21 s each on 4 vCPUs (AMD EPYC), summing to 6.5 min.", "r²SCAN+rVV10 single point, 92 runs: from 8 s to 33 s (both of those: 20 atoms, 32 k-points) on 16 vCPUs, summing to 20 min.", "r²SCAN DFPT permittivity and Born charges with their ground state (10 atoms, 36 k-points, further k-points of its own for the field's response): 10 s on 16 vCPUs (AMD EPYC).", "phonopy, phonon spectrum and thermal properties from given force constants (10 atoms): 2 s on 4 vCPUs (AMD EPYC).", "phonopy, phonon density of states from given force constants (10 atoms): 2 s on 4 vCPUs (AMD EPYC).", "phonopy, phonon dispersion from given force constants (10 atoms): 2 s on 4 vCPUs (AMD EPYC).", "Together these used 5.8 vCPU-hours."]}}